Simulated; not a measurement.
{"formula": "Nb2Mo8Mn", "space_group": "C2/m", "property": "Bader charges", "method": {"name": "r²SCAN, with Bader's analysis of the density", "program": "our DFT code", "known_error": "In our tests on over 100 crystals, our DFT code's and VASP's mean charges of an element differed by 0.01 e in the median, and by about 0.3 e at most, in perchlorates, where our DFT code's match a calculation with all the electrons."}, "notes": ["Sites are numbered by element in the order of the structure's list, and are given only where an element's atoms differ by 0.05 e or more.", "A Bader charge is not an oxidation state: in a salt it's usually smaller, and in an alloy it also counts how the atoms share the space.", "Our own script averages the atoms' charges, and gives any maximum of the density on a bond between two like atoms of a non-metal or metalloid to those atoms.", "Electrons between the atoms, as in an electride, count as an atom's unless the density has a maximum there.", "The remaining notes are on the crystal's structure and ground state.", "r²SCAN can give a metal moments that are too large, or that the real one lacks, and can choose the wrong order."], "caution": "The crystal's structure or ground state is in some doubt; see the notes after the results.", "structure": {"cell": {"a": 16.107, "b": 3.175, "c": 7.057, "beta": 105.44}, "sites": [["Nb", "4i", 0.2747, 0, 0.3603], ["Mo", "4i", 0.0878, 0, 0.4449], ["Mo", "4i", 0.178, 0, 0.9097], ["Mo", "4i", 0.3651, 0, 0.8237], ["Mo", "4i", 0.4559, 0, 0.275], ["Mn", "2a", 0, 0, 0]], "relaxed_in": "r²SCAN", "starting_structure": "a calculated one from the Alexandria database"}, "values": {"mean_charges_e": {"Nb": 0.52, "Mo": -0.15, "Mn": 0.15}, "charges_of_unlike_sites_e": {"Mo1": -0.17, "Mo2": -0.17, "Mo3": -0.2, "Mo4": -0.05}, "mean_basin_volumes_Å3": {"Nb": 14.9, "Mo": 16.5, "Mn": 12.5}}, "ground_state": {"method": "r²SCAN", "program": "our DFT code", "energy_above_hull_meV_per_atom": 66, "magnetic_order": "antiferromagnetic", "kind_of_order_is_decided_in_this_method": false}, "notes_on_the_results": {"notes": ["The remaining notes are on the crystal's structure and ground state.", "The magnetic order is undecided, since the lowest states are too close to rank with confidence."]}, "run_times": {"this_property": ["Our DFT code, r²SCAN single point with Bader charges (22 atoms, 280 k-points, spin-polarised): 3.2 min on 16 vCPUs (AMD EPYC)."]}}